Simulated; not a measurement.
{"formula": "HfPd12Au6", "space_group": "R-3", "property": "relaxed structure and formation energy", "method": {"name": "r²SCAN", "program": "dft", "known_error": "On alloys and other crystals with few anions or none in our tests, it missed measured formation enthalpies by 0.05 eV per atom and volumes by 1.5% on average. Its competing phases and elements may have used any of our builds. Put on one zero, their energies agreed within 0.13 meV per atom in nine of ten, but about one magnetic run in fifty ended in another state."}, "notes": ["A learned potential took the relaxation's first steps, and DFT finished it. No distortion of lower symmetry was looked for, except any that an order of spins or orbitals brings, so the crystal may be unstable against one.", "The values with spin–orbit coupling rest on a further run, with no atom moved. All the others leave it out.", "The hull is built from a list of measured and predicted phases of these elements, in the same method. Most of those were relaxed by a learned potential and then loosely by DFT, which in a few left the potential's cell as it was.", "In our tests the cohesive energies of 22 transition metals missed by 0.4 eV per atom on average, and a compound carries its elements' errors in proportion.", "The states at the Fermi level are averaged over about 0.1 eV.", "A label such as Pd1 counts that element's sites, in the structure's order.", "The formation energy is relative to hcp Hf, fcc Pd (ferromagnetic in r²SCAN, unlike the real metal; the moments lower that metal by about 10 meV per Pd atom) and fcc Au.", "Our list of phases has no other structure of this formula, so none was compared."], "values": {"formation_energy_eV_per_atom": -0.279, "energy_above_hull_meV_per_atom": 0, "cohesive_energy_eV_per_atom": 4.28, "band_gap_eV": 0.0, "states_at_fermi_level_per_eV_per_atom": 0.39, "unenhanced_sommerfeld_coefficient_mJ_per_K2_per_mol_of_atoms": 0.92, "density_g_per_cm3": 14.49, "volume_Å3_per_atom": 15.91, "magnetic_order": "none", "formation_energy_with_spin_orbit_eV_per_atom": -0.285, "band_gap_with_spin_orbit_eV": 0.0, "states_at_fermi_level_with_spin_orbit_per_eV_per_atom": 0.39, "dimensions_of_bonding": 3, "is_polar": false, "nearest_neighbours_Å": {"Pd–Pd": 2.77, "Hf–Pd": 2.79, "Pd–Au": 2.8}, "neighbours": {"Hf": "12 Pd (6 at 2.79 and 6 at 2.80 Å) [cuboctahedron]", "Pd1": "7 Pd at 2.77 to 2.87 Å, 1 Hf at 2.80 Å and 4 Au at 2.80 to 2.87 Å [cuboctahedron]", "Pd2": "1 Hf at 2.79 Å, 6 Pd at 2.79 to 2.87 Å and 5 Au at 2.81 to 2.86 Å [cuboctahedron]", "Au": "9 Pd at 2.80 to 2.87 Å and 3 Au at 2.84 Å [cuboctahedron]"}, "shortest_distances_of_other_pairs_Å": {"Hf–Au": 3.97}, "lowest_mixture_of_other_formulas": [{"formula": "PdAu", "space_group": "I4_1/amd", "share_of_atoms": 0.526, "formation_energy_eV_per_atom": -0.111, "structure_is_from": "our own calculations"}, {"formula": "HfPd8", "space_group": "I4/mmm", "share_of_atoms": 0.237, "formation_energy_eV_per_atom": -0.453, "structure_is_from": "Alexandria"}, {"formula": "HfPd6Au2", "space_group": "P4_2/mnm", "share_of_atoms": 0.237, "formation_energy_eV_per_atom": -0.472, "structure_is_by_analogy": true}], "energy_above_that_mixture_meV_per_atom": -1}, "structure": {"cell": {"a": 12.281, "c": 6.944}, "sites": [["Hf", "3a", 0, 0, 0], ["Pd", "18f", 0.0171, 0.138, 0.6699], ["Pd", "18f", 0.0728, 0.5624, 0.6669], ["Au", "18f", 0.0339, 0.2789, 0.3311]], "relaxed_in": "r²SCAN", "before_relaxation": {"source": "a guess, made by putting other elements into another crystal's structure, and relaxing or resizing it with learned potentials", "space_group": "R-3", "cell": {"a": 12.316, "c": 6.958}, "sites": [["Hf", "3a", 0, 0, 0], ["Pd", "18f", 0.0169, 0.1376, 0.6701], ["Pd", "18f", 0.0727, 0.5621, 0.6659], ["Au", "18f", 0.0337, 0.2783, 0.3321]]}}, "notes_on_the_results": {"notes": ["The relaxed crystal is itself among the listed phases, one built by analogy with a form of Pd₁₂Au₆Sn.", "No lower state came from starting with parallel spins."]}, "run_times": {"relaxation_and_ground_state": ["The learned potential PET-MAD, first guess at the structure, which DFT may not use (19 atoms): 12 s on 4 vCPUs (Intel Xeon).", "r²SCAN single point, 2 runs (19 atoms): 23 s (32 k-points, spin-polarised) and 28 s (5×5×5 k-mesh, light settings) on 4 vCPUs (Intel Xeon).", "r²SCAN single point, 3 runs (19 atoms): from 15 s (5×5×5 k-mesh, spin-polarised, light settings) to 33 s (7×7×7 k-mesh) on 16 vCPUs (Intel Xeon), summing to 70 s.", "r²SCAN relaxation (19 atoms, 135 k-points, 5 steps): 24 s on 16 vCPUs (Intel Xeon).", "r²SCAN single point with band energies (19 atoms, 175 k-points, bands at 146 k-points): 42 s on 16 vCPUs (Intel Xeon).", "r²SCAN single point with density of states (19 atoms, 80 k-points, 640-point k-mesh for the density of states): 37 s on 16 vCPUs (Intel Xeon).", "r²SCAN+SOC single point with density of states (19 atoms, 80 k-points, 640-point k-mesh for the density of states): 2.3 min on 16 vCPUs (Intel Xeon).", "Together these used 87 vCPU-minutes."]}}